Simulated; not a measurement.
{"series": "recombinative desorption, as the crystal changes (reaction: H* + H* → H₂(g); face: (001)-2×1; cover of the other sites: H; site: neighbouring atoms of two dimers in one row; strain: strained by −3.0% in its plane)", "what_changes": "the crystal", "about": "These values are gathered from the members' own records, and the series may have further members that aren't given here. A pair of members is compared in the methods that have both. The methods disagree on it if two put it in opposite orders, each by more than any stated margin, and it's otherwise too close to tell if one is within that margin. Signs are counted likewise. A percentage is null where the mean size is within the margin. Agreement between methods doesn't show that they're right.", "quantities": [{"quantity": "the barrier from the lowest earlier minimum on the surface to the saddle, in eV", "methods_and_checks": [{"for": ["Ge, at neighbouring atoms of two dimers in one row (Ge–H and Ge–H)"], "about": "Plane-wave PAW DFT on slabs in the DFT code, with no zero-point terms. A learned potential proposed the structures, r²SCAN+rVV10 converged them, and any other method is a single point on those. This sort of step missed our check against measurements. Against 6 measured barriers to the desorption of H₂ from Si, Ge and diamond, and of HCl and HBr from Ge, with zero-point terms added and the lowest of our mechanisms for each, r²SCAN+rVV10 was off by 0.33 eV on average (15% of their mean size), and too high in 4. On the same structures the error was 0.34 eV (15%) in HSE06-D3(BJ), 0.43 eV (19%) in rev-vdW-DF2, 0.49 eV (21%) in RPBE. Of 8 differences over 0.3 eV between those cases, r²SCAN+rVV10 had the right sign in 8, and was off by 0.63 eV (39%) on average. Most of the references rest on desorption peaks with an assumed prefactor, and are uncertain by about 15%. The largest misses, on diamond, are each for one mechanism. RPBE has no dispersion term, so can put a state that dispersion binds, as it does a large adsorbed molecule, far too high. The methods' agreement is therefore also counted without it. A value “on a cluster” is a hybrid's on the slab, corrected to the named method on a cluster that is cut from it, and so isn't independent of that hybrid's."}, {"for": ["Si, at neighbouring atoms of two dimers in one row (Si–H and Si–H)"], "about": "Plane-wave PAW DFT on slabs in the DFT code, with no zero-point terms. A learned potential proposed the structures, r²SCAN+rVV10 converged them, and any other method is a single point on those. This sort of step missed our check against measurements. Against 6 measured barriers to the desorption of H₂ from Si, Ge and diamond, and of HCl and HBr from Ge, with zero-point terms added and the lowest of our mechanisms for each, r²SCAN+rVV10 was off by 0.33 eV on average (15% of their mean size), and too high in 4. On the same structures the error was 0.34 eV (15%) in HSE06-D3(BJ), 0.43 eV (19%) in rev-vdW-DF2, 0.49 eV (21%) in RPBE. Of 8 differences over 0.3 eV between those cases, r²SCAN+rVV10 had the right sign in 8, and was off by 0.63 eV (39%) on average. Most of the references rest on desorption peaks with an assumed prefactor, and are uncertain by about 15%. The largest misses, on diamond, are each for one mechanism. RPBE has no dispersion term, so can put a state that dispersion binds, as it does a large adsorbed molecule, far too high. The methods' agreement is therefore also counted without it."}], "members": [{"member": "Ge, at neighbouring atoms of two dimers in one row (Ge–H and Ge–H)", "r²SCAN+rVV10": 1.66, "HSE06-D3(BJ)": 1.7, "rev-vdW-DF2": 1.26, "RPBE": 1.31}, {"member": "Si, at neighbouring atoms of two dimers in one row (Si–H and Si–H)", "r²SCAN+rVV10": 2.34, "HSE06-D3(BJ)": 2.31, "rev-vdW-DF2": 2.11, "RPBE": 2.15, "ωB97M-V": 2.81}], "agreement": {"margin": 0.03, "all methods but RPBE": {"on_each_member's_sign": {"agree": 2, "disagree": 0}, "on_each_pair's_order": {"agree": 1, "disagree": 0}}, "all methods": {"on_each_member's_sign": {"agree": 2, "disagree": 0}, "on_each_pair's_order": {"agree": 1, "disagree": 0}}, "HSE06-D3(BJ) against r²SCAN+rVV10": {"on_each_member's_sign": {"agree": 2, "disagree": 0}, "on_each_pair's_order": {"agree": 1, "disagree": 0}, "mean_difference": 0.005, "mean_absolute_difference_as_percent_of_the_mean_size": 1.7, "mean_absolute_difference_in_changes_between_members_as_percent_of_their_mean_size": 10.3}, "rev-vdW-DF2 against r²SCAN+rVV10": {"on_each_member's_sign": {"agree": 2, "disagree": 0}, "on_each_pair's_order": {"agree": 1, "disagree": 0}, "mean_difference": -0.315, "mean_absolute_difference_as_percent_of_the_mean_size": 15.7, "mean_absolute_difference_in_changes_between_members_as_percent_of_their_mean_size": 25.0}, "RPBE against r²SCAN+rVV10": {"on_each_member's_sign": {"agree": 2, "disagree": 0}, "on_each_pair's_order": {"agree": 1, "disagree": 0}, "mean_difference": -0.27, "mean_absolute_difference_as_percent_of_the_mean_size": 13.5, "mean_absolute_difference_in_changes_between_members_as_percent_of_their_mean_size": 23.5}}}, {"quantity": "the largest rise on the whole way from the reactants to the products, any desorption included, in eV", "methods_and_checks": [{"for": ["Ge, at neighbouring atoms of two dimers in one row (Ge–H and Ge–H)"], "about": "Plane-wave PAW DFT on slabs in the DFT code, with no zero-point terms. A learned potential proposed the structures, r²SCAN+rVV10 converged them, and any other method is a single point on those. This sort of step missed our check against measurements. Against 6 measured barriers to the desorption of H₂ from Si, Ge and diamond, and of HCl and HBr from Ge, with zero-point terms added and the lowest of our mechanisms for each, r²SCAN+rVV10 was off by 0.33 eV on average (15% of their mean size), and too high in 4. On the same structures the error was 0.34 eV (15%) in HSE06-D3(BJ), 0.43 eV (19%) in rev-vdW-DF2, 0.49 eV (21%) in RPBE. Of 8 differences over 0.3 eV between those cases, r²SCAN+rVV10 had the right sign in 8, and was off by 0.63 eV (39%) on average. Most of the references rest on desorption peaks with an assumed prefactor, and are uncertain by about 15%. The largest misses, on diamond, are each for one mechanism. RPBE has no dispersion term, so can put a state that dispersion binds, as it does a large adsorbed molecule, far too high. The methods' agreement is therefore also counted without it. A value “on a cluster” is a hybrid's on the slab, corrected to the named method on a cluster that is cut from it, and so isn't independent of that hybrid's."}, {"for": ["Si, at neighbouring atoms of two dimers in one row (Si–H and Si–H)"], "about": "Plane-wave PAW DFT on slabs in the DFT code, with no zero-point terms. A learned potential proposed the structures, r²SCAN+rVV10 converged them, and any other method is a single point on those. This sort of step missed our check against measurements. Against 6 measured barriers to the desorption of H₂ from Si, Ge and diamond, and of HCl and HBr from Ge, with zero-point terms added and the lowest of our mechanisms for each, r²SCAN+rVV10 was off by 0.33 eV on average (15% of their mean size), and too high in 4. On the same structures the error was 0.34 eV (15%) in HSE06-D3(BJ), 0.43 eV (19%) in rev-vdW-DF2, 0.49 eV (21%) in RPBE. Of 8 differences over 0.3 eV between those cases, r²SCAN+rVV10 had the right sign in 8, and was off by 0.63 eV (39%) on average. Most of the references rest on desorption peaks with an assumed prefactor, and are uncertain by about 15%. The largest misses, on diamond, are each for one mechanism. RPBE has no dispersion term, so can put a state that dispersion binds, as it does a large adsorbed molecule, far too high. The methods' agreement is therefore also counted without it."}], "members": [{"member": "Ge, at neighbouring atoms of two dimers in one row (Ge–H and Ge–H)", "r²SCAN+rVV10": 1.66, "HSE06-D3(BJ)": 1.7, "rev-vdW-DF2": 1.3, "RPBE": 1.32}, {"member": "Si, at neighbouring atoms of two dimers in one row (Si–H and Si–H)", "r²SCAN+rVV10": 2.35, "HSE06-D3(BJ)": 2.37, "rev-vdW-DF2": 2.28, "RPBE": 2.15, "ωB97M-V": 2.81}], "agreement": {"margin": 0.03, "all methods but RPBE": {"on_each_member's_sign": {"agree": 2, "disagree": 0}, "on_each_pair's_order": {"agree": 1, "disagree": 0}}, "all methods": {"on_each_member's_sign": {"agree": 2, "disagree": 0}, "on_each_pair's_order": {"agree": 1, "disagree": 0}}, "HSE06-D3(BJ) against r²SCAN+rVV10": {"on_each_member's_sign": {"agree": 2, "disagree": 0}, "on_each_pair's_order": {"agree": 1, "disagree": 0}, "mean_difference": 0.03, "mean_absolute_difference_as_percent_of_the_mean_size": 1.5, "mean_absolute_difference_in_changes_between_members_as_percent_of_their_mean_size": 2.9}, "rev-vdW-DF2 against r²SCAN+rVV10": {"on_each_member's_sign": {"agree": 2, "disagree": 0}, "on_each_pair's_order": {"agree": 1, "disagree": 0}, "mean_difference": -0.215, "mean_absolute_difference_as_percent_of_the_mean_size": 10.7, "mean_absolute_difference_in_changes_between_members_as_percent_of_their_mean_size": 42.0}, "RPBE against r²SCAN+rVV10": {"on_each_member's_sign": {"agree": 2, "disagree": 0}, "on_each_pair's_order": {"agree": 1, "disagree": 0}, "mean_difference": -0.27, "mean_absolute_difference_as_percent_of_the_mean_size": 13.5, "mean_absolute_difference_in_changes_between_members_as_percent_of_their_mean_size": 20.3}}}, {"quantity": "the reaction energy, in eV", "methods_and_checks": [{"for": ["Ge, at neighbouring atoms of two dimers in one row (Ge–H and Ge–H)"], "about": "Plane-wave PAW DFT on slabs in the DFT code, with no zero-point terms. A learned potential proposed the structures, r²SCAN+rVV10 converged them, and any other method is a single point on those. This sort of step missed our check against measurements. Against 6 measured barriers to the desorption of H₂ from Si, Ge and diamond, and of HCl and HBr from Ge, with zero-point terms added and the lowest of our mechanisms for each, r²SCAN+rVV10 was off by 0.33 eV on average (15% of their mean size), and too high in 4. On the same structures the error was 0.34 eV (15%) in HSE06-D3(BJ), 0.43 eV (19%) in rev-vdW-DF2, 0.49 eV (21%) in RPBE. Of 8 differences over 0.3 eV between those cases, r²SCAN+rVV10 had the right sign in 8, and was off by 0.63 eV (39%) on average. Most of the references rest on desorption peaks with an assumed prefactor, and are uncertain by about 15%. The largest misses, on diamond, are each for one mechanism. RPBE has no dispersion term, so can put a state that dispersion binds, as it does a large adsorbed molecule, far too high. The methods' agreement is therefore also counted without it. A value “on a cluster” is a hybrid's on the slab, corrected to the named method on a cluster that is cut from it, and so isn't independent of that hybrid's."}, {"for": ["Si, at neighbouring atoms of two dimers in one row (Si–H and Si–H)"], "about": "Plane-wave PAW DFT on slabs in the DFT code, with no zero-point terms. A learned potential proposed the structures, r²SCAN+rVV10 converged them, and any other method is a single point on those. This sort of step missed our check against measurements. Against 6 measured barriers to the desorption of H₂ from Si, Ge and diamond, and of HCl and HBr from Ge, with zero-point terms added and the lowest of our mechanisms for each, r²SCAN+rVV10 was off by 0.33 eV on average (15% of their mean size), and too high in 4. On the same structures the error was 0.34 eV (15%) in HSE06-D3(BJ), 0.43 eV (19%) in rev-vdW-DF2, 0.49 eV (21%) in RPBE. Of 8 differences over 0.3 eV between those cases, r²SCAN+rVV10 had the right sign in 8, and was off by 0.63 eV (39%) on average. Most of the references rest on desorption peaks with an assumed prefactor, and are uncertain by about 15%. The largest misses, on diamond, are each for one mechanism. RPBE has no dispersion term, so can put a state that dispersion binds, as it does a large adsorbed molecule, far too high. The methods' agreement is therefore also counted without it."}], "members": [{"member": "Ge, at neighbouring atoms of two dimers in one row (Ge–H and Ge–H)", "r²SCAN+rVV10": 1.65, "HSE06-D3(BJ)": 1.67, "rev-vdW-DF2": 1.16, "RPBE": 1.06, "ωB97M-V on a cluster": 1.79}, {"member": "Si, at neighbouring atoms of two dimers in one row (Si–H and Si–H)", "r²SCAN+rVV10": 2.35, "HSE06-D3(BJ)": 2.37, "rev-vdW-DF2": 2.28, "RPBE": 2.13, "ωB97M-V": 2.76}], "agreement": {"margin": 0.03, "all methods but RPBE and ωB97M-V on a cluster": {"on_each_member's_sign": {"agree": 2, "disagree": 0}, "on_each_pair's_order": {"agree": 1, "disagree": 0}}, "all methods": {"on_each_member's_sign": {"agree": 2, "disagree": 0}, "on_each_pair's_order": {"agree": 1, "disagree": 0}}, "HSE06-D3(BJ) against r²SCAN+rVV10": {"on_each_member's_sign": {"agree": 2, "disagree": 0}, "on_each_pair's_order": {"agree": 1, "disagree": 0}, "mean_difference": 0.02, "mean_absolute_difference_as_percent_of_the_mean_size": 1.0, "mean_absolute_difference_in_changes_between_members_as_percent_of_their_mean_size": 0.0}, "rev-vdW-DF2 against r²SCAN+rVV10": {"on_each_member's_sign": {"agree": 2, "disagree": 0}, "on_each_pair's_order": {"agree": 1, "disagree": 0}, "mean_difference": -0.28, "mean_absolute_difference_as_percent_of_the_mean_size": 14.0, "mean_absolute_difference_in_changes_between_members_as_percent_of_their_mean_size": 60.0}, "RPBE against r²SCAN+rVV10": {"on_each_member's_sign": {"agree": 2, "disagree": 0}, "on_each_pair's_order": {"agree": 1, "disagree": 0}, "mean_difference": -0.405, "mean_absolute_difference_as_percent_of_the_mean_size": 20.2, "mean_absolute_difference_in_changes_between_members_as_percent_of_their_mean_size": 52.9}}}]}